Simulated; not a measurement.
{"formula": "Y4Pt3Cu", "space_group": "Pmm2", "property": "relaxed structure and formation energy", "method": {"name": "r²SCAN", "program": "our DFT code", "known_error": "On alloys and other crystals with few anions or none in our tests, it missed measured formation enthalpies by 0.05 eV per atom and volumes by 1.5% on average. Its competing phases and elements may have used any of our builds. Put on one zero, their energies agreed within 0.13 meV per atom in nine of ten, but about one magnetic run in fifty ended in another state."}, "notes": ["A learned potential took the relaxation's first steps, and DFT finished it. No distortion of lower symmetry was looked for, except any that an order of spins or orbitals brings, so the crystal may be unstable against one.", "The values with spin–orbit coupling rest on a further run, with no atom moved. All the others leave it out. In our tests on six compounds, our DFT code and VASP differed by 0.01 eV per atom on average in the coupling's effect on the formation energy.", "The hull is built from a list of measured and predicted phases of these elements, in the same method. Most of those were relaxed by a learned potential and then loosely by DFT, which in a few left the potential's cell as it was.", "In our tests the cohesive energies of 22 transition metals missed by 0.4 eV per atom on average, and a compound carries its elements' errors in proportion.", "The states at the Fermi level are averaged over about 0.1 eV.", "A label such as Y1 counts that element's sites, in the structure's order.", "The formation energy is relative to hcp Y (ferromagnetic in r²SCAN, unlike the real metal; the moments lower that metal by about 40 meV per Y atom), fcc Pt and fcc Cu."], "structure": {"cell": {"a": 3.804, "b": 4.423, "c": 10.486}, "sites": [["Y", "1a", 0, 0, 0], ["Y", "1b", 0, 0.5, 0.2787], ["Y", "1c", 0.5, 0, 0.4986], ["Y", "1d", 0.5, 0.5, 0.7736], ["Pt", "1a", 0, 0, 0.7277], ["Pt", "1b", 0, 0.5, 0.55], ["Pt", "1c", 0.5, 0, 0.2123], ["Cu", "1d", 0.5, 0.5, 0.0634]], "relaxed_in": "r²SCAN", "before_relaxation": {"source": "a calculated one from the Alexandria database", "space_group": "Pmm2", "cell": {"a": 3.771, "b": 4.504, "c": 10.553}, "sites": [["Y", "1a", 0, 0, 0], ["Y", "1b", 0, 0.5, 0.2793], ["Y", "1c", 0.5, 0, 0.4985], ["Y", "1d", 0.5, 0.5, 0.7736], ["Pt", "1a", 0, 0, 0.7278], ["Pt", "1b", 0, 0.5, 0.5502], ["Pt", "1c", 0.5, 0, 0.2133], ["Cu", "1d", 0.5, 0.5, 0.0623]]}}, "values": {"formation_energy_eV_per_atom": -1.09, "energy_above_hull_meV_per_atom": 9, "cohesive_energy_eV_per_atom": 5.77, "band_gap_eV": 0.0, "states_at_fermi_level_per_eV_per_atom": 0.64, "unenhanced_sommerfeld_coefficient_mJ_per_K2_per_mol_of_atoms": 1.52, "density_g_per_cm3": 9.45, "volume_Å3_per_atom": 22.05, "magnetic_order": "none", "formation_energy_with_spin_orbit_eV_per_atom": -1.07, "band_gap_with_spin_orbit_eV": 0.0, "states_at_fermi_level_with_spin_orbit_per_eV_per_atom": 0.61, "dimensions_of_bonding": 3, "is_polar": true, "nearest_neighbours_Å": {"Pt–Cu": 2.71, "Y–Pt": 2.85}, "neighbours": {"Y1": "3 Pt (1 at 2.85 and 2 at 2.93 Å), 4 Cu at 2.99 Å and 8 Y (2 at 3.66, 4 at 3.76 and 2 at 3.80 Å)", "Y2": "5 Pt (1 at 2.85 and 4 at 3.00 Å), 2 Cu at 2.95 Å and 8 Y (2 at 3.66, 4 at 3.72 and 2 at 3.80 Å)", "Y3": "7 Pt (4 at 2.97, 1 at 3.00 and 2 at 3.06 Å) and 8 Y (2 at 3.63, 4 at 3.72 and 2 at 3.80 Å)", "Y4": "6 Pt (4 at 2.96 and 2 at 3.02 Å), 1 Cu at 3.04 Å and 2 Y at 3.63 Å", "Pt1 and Pt2": "7 Y at 2.85 to 3.06 Å and 2 Pt at 2.89 Å", "Pt3": "2 Cu at 2.71 Å and 7 Y (2 at 2.93 and 5 at 3.00 Å)", "Cu": "2 Pt at 2.71 Å and 7 Y (2 at 2.95, 4 at 2.99 and 1 at 3.04 Å)"}, "shortest_distances_of_other_pairs_Å": {"Cu–Cu": 3.8}, "lowest_mixture_of_other_formulas": [{"formula": "YPt", "space_group": "Pnma", "share_of_atoms": 0.5, "formation_energy_eV_per_atom": -1.351, "structure_is_from": "the Materials Project"}, {"formula": "Y2PtCu", "space_group": "P2_1/m", "share_of_atoms": 0.5, "formation_energy_eV_per_atom": -0.838, "structure_is_from": "Alexandria"}], "energy_above_that_mixture_meV_per_atom": 5}, "notes_on_the_results": {"notes": ["The crystal lies 9 meV per atom above another structure of this formula, one built by analogy with a form of Tb₄Pt₃Cu, in space group Pm. That structure has a formation energy of −1.098 eV per atom and 22.0 Å³ per atom, and is listed with 8 atoms in its primitive cell. On its own mesh of k-points, that structure's gap is zero in r²SCAN.", "No lower state came from starting with parallel or opposed spins."]}, "run_times": {"relaxation_and_ground_state": ["The learned potential PET-MAD, first guess at the structure, which DFT may not use (8 atoms): 13 s on 4 vCPUs (AMD EPYC).", "Our DFT code, r²SCAN single point, 11 runs (8 atoms): from 14 s (192 k-points, light settings) to 36 s (528 k-points) on 4 vCPUs (AMD EPYC), summing to 4.5 min.", "Our DFT code, r²SCAN relaxation, 2 runs (8 atoms): 13 s (210 k-points, 6 steps) and 18 s (528 k-points, 5 steps) on 16 vCPUs (AMD EPYC).", "Our DFT code, r²SCAN single point with band energies (8 atoms, 252 k-points, bands at 237 k-points): 9 s on 16 vCPUs (AMD EPYC).", "Our DFT code, r²SCAN single point with density of states (8 atoms, 120 k-points, 960-point k-mesh for the density of states): 12 s on 16 vCPUs (AMD EPYC).", "Our DFT code, r²SCAN+SOC single point with density of states (8 atoms, 120 k-points, 960-point k-mesh for the density of states): 33 s on 16 vCPUs (AMD EPYC).", "Together these used 42 vCPU-minutes."]}}